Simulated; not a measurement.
{"formula": "BaPdAg2Ga4", "space_group": "R-3m", "property": "electric field gradients and quadrupole couplings", "method": {"name": "r²SCAN", "program": "our DFT code", "known_error": "In our tests on 74 crystals, 83 quadrupole couplings of various elements lay typically 10% from the measured ones, and within 25% four times in five, though small ones can be far off."}, "notes": ["The gradients are for atoms at rest. Vzz is the tensor's principal value of largest size. A coupling is the size of eQVzz/h, for the isotope's tabulated quadrupole moment Q (Stone, IAEA, INDC(NDS)-0833, 2021). A site's number counts its element's sites in the structure's order.", "The gradient at Pd is what is left of large parts that cancel. In our repeats of gradients over 0.3 × 10²¹ V/m² that passed our other checks, our DFT code's and VASP's sizes differed by over a quarter at 3 of 36 sites of Pd and 12 of 55 of Pt."], "caution": "Some of these results are doubtful; see the notes after them.", "structure": {"cell": {"a": 4.403, "c": 29.622}, "sites": [["Ba", "3a", 0, 0, 0], ["Pd", "3b", 0, 0, 0.5], ["Ag", "6c", 0, 0, 0.2317], ["Ga", "6c", 0, 0, 0.1342], ["Ga", "6c", 0, 0, 0.4095]], "relaxed_in": "r²SCAN", "starting_structure": "a calculated one from the Alexandria database"}, "values": {"sites": {"Ba": {"Vzz_1e21_V_per_m2": -2.74, "asymmetry": 0.0, "isotope": "137Ba", "quadrupole_coupling_size_MHz": 15.6, "highest_NQR_line_MHz": 7.81}, "Pd": {"Vzz_1e21_V_per_m2": -1.81, "asymmetry": 0.0, "isotope": "105Pd", "quadrupole_coupling_size_MHz": 28.9, "highest_NQR_line_MHz": 8.66}, "Ag": {"Vzz_1e21_V_per_m2": 0.95, "asymmetry": 0.0}, "Ga1": {"Vzz_1e21_V_per_m2": 4.91, "asymmetry": 0.0, "Vzz_axis": "along c (towards a neighbouring Ag)", "isotope": "69Ga", "quadrupole_coupling_size_MHz": 20.3, "highest_NQR_line_MHz": 10.1}, "Ga2": {"Vzz_1e21_V_per_m2": -3.43, "asymmetry": 0.0, "Vzz_axis": "along c (towards a neighbouring Pd)", "isotope": "69Ga", "quadrupole_coupling_size_MHz": 14.2, "highest_NQR_line_MHz": 7.08}}}, "ground_state": {"method": "r²SCAN", "program": "our DFT code", "energy_above_hull_meV_per_atom": 133, "magnetic_order": "none"}, "notes_on_the_results": {"notes": ["By Löwdin's projections, Ga1's p orbital along the axis of Vzz holds 0.67 electrons, and the two across it 0.78 each on average; Ga2's p orbital along the axis of Vzz holds 0.80 electrons, and the two across it 0.73 each on average. These counts move charge from anions to cations, so they compare only between sites with like neighbours, and to about 0.03 electron. In our tests an imbalance of under 0.2 electron followed the gradient poorly.", "At Ba, Pd and Ag, a coarser mesh of k-points may change the gradient by up to a quarter, or by 0.04 × 10²¹ V/m² where it is small."]}, "run_times": {"this_property": ["Our DFT code, r²SCAN single point with electric field gradients, 2 runs (8 atoms): 8 s (1,350 k-points) and 10 s (2,700 k-points) on 16 vCPUs (AMD EPYC).", "Our DFT code, r²SCAN single point (8 atoms, 675 k-points): 41 s on 4 vCPUs (Intel Xeon).", "Together these used 7.5 vCPU-minutes."]}}